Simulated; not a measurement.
{"formula": "Ba3AgTa2O9", "space_group": "C2/m", "property": "lattice thermal conductivity", "of": {"temperature_K": 300}, "method": {"name": "harmonic phonons by finite displacements in r²SCAN", "program": "Our DFT code for the forces and phonopy 4.13 for the interpolation, with our own scripts for the force constants and sums", "known_error": "In our tests of r²SCAN, 11 of 136 crystals with a measured structure had an imaginary mode, and in 7 crystals whose lowest mode was at 20i to 73i cm⁻¹, VASP's lay within 9 cm⁻¹ of it."}, "notes": ["Wavevectors q are in the reciprocal axes of the conventional cell.", "The values leave out spin–orbit coupling.", "The remaining notes are on the crystal's structure and ground state.", "r²SCAN can choose the wrong magnetic order, or give one to a crystal that really has none."], "caution": "Some of these results are doubtful; see the notes after them.", "structure": {"cell": {"a": 10.081, "b": 5.922, "c": 7.281, "beta": 92.61}, "sites": [["Ag", "2a", 0, 0, 0], ["Ba", "2c", 0, 0, 0.5], ["Ba", "4i", 0.3351, 0, 0.8398], ["Ta", "4i", 0.3296, 0, 0.3326], ["O", "2d", 0, 0.5, 0.5], ["O", "4f", 0.25, 0.25, 0.5], ["O", "4i", 0.1622, 0, 0.1908], ["O", "8j", 0.0992, 0.2676, 0.8145]], "relaxed_in": "r²SCAN", "starting_structure": "a calculated one from the Alexandria database"}, "values": {"conductivity_W_per_m_K": null}, "ground_state": {"method": "r²SCAN", "program": "our DFT code", "energy_above_hull_meV_per_atom": 22, "magnetic_order": "antiferromagnetic"}, "notes_on_the_results": {"notes": ["No conductivity was calculated, since the Boltzmann equation needs every phonon to be real.", "There are imaginary modes at 1 of the 6 wavevectors that were calculated. The lowest calculated mode is 77i cm⁻¹ at q = (0, 0, 1/2). It has 67% of its kinetic energy on O and 27% on Ta, and moves the atoms mostly along b. O moves furthest. So the crystal would distort at 0 K, unless zero-point motion prevents it. Heat can make such a structure stable, which harmonic phonons can't show.", "The remaining notes are on the crystal's structure and ground state.", "The crystal's relaxation began in space group P-3m1 with 15 atoms in the primitive cell, and didn't keep that symmetry.", "Without a U, the gap in r²SCAN of a compound with moments on an open d shell can be several times too narrow."]}, "run_times": {"this_property": ["Our DFT code, r²SCAN single point, 130 runs (spin-polarised): from 66 s (30 atoms, 128 k-points) to 2.4 min (60 atoms, 64 k-points) on 16 vCPUs (AMD EPYC), summing to 3.4 h.", "Our DFT code, PBEsol+U single point, 2 runs (30 atoms, 24 k-points, spin-polarised): 18 to 20 s each on 4 vCPUs (AMD EPYC).", "Our DFT code, PBEsol+U single point, 2 runs (30 atoms, spin-polarised): 18 s (108 k-points) and 25 s (128 k-points) on 16 vCPUs (AMD EPYC).", "Our DFT code, PBEsol+U search for the lowest filling of the orbitals (30 atoms, 9 k-points, spin-polarised, light settings): 12 s on 4 vCPUs (AMD EPYC).", "Our DFT code, PBEsol+U relaxation (30 atoms, 45 k-points, spin-polarised, 7 steps): 20 s on 16 vCPUs (AMD EPYC).", "Our DFT code, PBEsol+U single point with band energies, 3 runs (30 atoms, 108 k-points, spin-polarised): from 26 s (bands at 30 k-points) to 49 s (bands at 96 k-points) on 16 vCPUs (AMD EPYC), summing to 1.9 min.", "Our DFT code, PBEsol+U DFPT permittivity and Born charges with their ground state (30 atoms, 60 k-points, 270-point k-mesh for the density and further k-points of its own for the field's response, spin-polarised): 7.3 min on 32 vCPUs (Intel Xeon).", "phonopy, phonon spectrum and thermal properties from given force constants (15 atoms): 12 s on 4 vCPUs (AMD EPYC).", "phonopy, phonon density of states from given force constants (15 atoms): 6 s on 4 vCPUs (AMD EPYC).", "Together these used 60 vCPU-hours."]}}